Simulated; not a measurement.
{"formula": "TiNb14Pt", "space_group": "Cmmm", "property": "Bader charges", "method": {"name": "r²SCAN, with Bader's analysis of the density", "program": "our DFT code", "known_error": "In our tests on over 100 crystals, our DFT code's and VASP's mean charges of an element differed by 0.01 e in the median, and by about 0.3 e at most, in perchlorates, where our DFT code's match a calculation with all the electrons."}, "notes": ["Sites are numbered by element in the order of the structure's list, and are given only where an element's atoms differ by 0.05 e or more.", "A Bader charge is not an oxidation state: in a salt it's usually smaller, and in an alloy it also counts how the atoms share the space.", "Our own script averages the atoms' charges, and gives any maximum of the density on a bond between two like atoms of a non-metal or metalloid to those atoms.", "Electrons between the atoms, as in an electride, count as an atom's unless the density has a maximum there.", "The values leave out spin–orbit coupling.", "The remaining notes are on the crystal's structure and ground state.", "r²SCAN can give a metal moments that are too large, or that the real one lacks, and can choose the wrong order."], "caution": "The crystal's structure or ground state is in some doubt; see the notes after the results.", "structure": {"cell": {"a": 6.588, "b": 9.397, "c": 9.143}, "sites": [["Ti", "2a", 0, 0, 0], ["Nb", "2c", 0.5, 0, 0.5], ["Nb", "2d", 0, 0, 0.5], ["Nb", "4e", 0.25, 0.25, 0], ["Nb", "4f", 0.25, 0.25, 0.5], ["Nb", "8n", 0, 0.2484, 0.2442], ["Nb", "8o", 0.2476, 0, 0.2497], ["Pt", "2b", 0.5, 0, 0]], "relaxed_in": "r²SCAN", "starting_structure": "a calculated one from the Alexandria database"}, "values": {"mean_charges_e": {"Ti": 0.91, "Nb": 0.08, "Pt": -1.96}, "charges_of_unlike_sites_e": {"Nb1": 0.01, "Nb2": -0.03, "Nb3": 0.21, "Nb4": 0.07, "Nb5": 0.01, "Nb6": 0.12}, "mean_basin_volumes_Å3": {"Ti": 11.8, "Nb": 17.7, "Pt": 23.9}}, "ground_state": {"method": "r²SCAN", "program": "our DFT code", "energy_above_hull_meV_per_atom": 39, "magnetic_order": "ferromagnetic", "kind_of_order_is_decided_in_this_method": false}, "notes_on_the_results": {"notes": ["The remaining notes are on the crystal's structure and ground state.", "The magnetic order is undecided, since the lowest states are too close to rank with confidence."]}, "run_times": {"this_property": ["Our DFT code, r²SCAN single point with Bader charges (16 atoms, 800 k-points, spin-polarised): 1.7 min on 16 vCPUs (AMD EPYC)."]}}